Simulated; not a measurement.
{"formula": "Bi2NiO6", "space_group": "P4_2/mnm", "property": "core-level shift in X-ray photoemission", "of": {"line": "Bi 4f", "reference": "bismuth, in space group 166"}, "method": {"name": "r²SCAN without a U or spin–orbit coupling, with a core electron lifted to the Fermi level on one atom in a supercell of 72 atoms, and the valence electrons relaxed (ΔSCF). Our own script subtracts the reference crystal's result", "program": "VASP 6.6.1", "known_error": "Our only tests on magnets were ten lines of Fe, Co, Ni, NiO, Co₃Sn₂S₂, CuBi₂O₄ and VN (to which r²SCAN gives moments), of which divalent Cu's lay 1.5 eV below the measured one, and the others from 0.7 below to 0.4 above, while in ionic oxides without moments most lines were about 1 eV too high."}, "notes": ["A positive shift is a higher binding energy than the reference's. The initial-state part is from the level's depth in the ground state, and the screening part is positive where the hole is screened less well than in the reference. Satellites, vibrations and surfaces are left out.", "The level's depth is from the crystal's own cell, and the screening part from two runs of the supercell with the same settings, with the hole and without. There the hole's atom is a species of its own, and the others may have softer PAW files.", "The reference was calculated at its measured structure.", "The remaining notes are on the crystal's structure and ground state.", "In our tests on oxides of divalent Mn or Ni, the gap in r²SCAN with a U was mostly too narrow, by up to 1.8 eV.", "r²SCAN+U can choose the wrong magnetic order, or give one to a crystal that really has none."], "caution": "Some of these results are doubtful; see the notes after them.", "structure": {"cell": {"a": 4.83, "c": 9.727}, "sites": [["Bi", "4e", 0, 0, 0.3329], ["Ni", "2a", 0, 0, 0], ["O", "4f", 0.3012, 0.3012, 0], ["O", "8j", 0.309, 0.309, 0.3366]], "relaxed_in": "r²SCAN+U (U = 2.4 eV on Ni)", "starting_structure": "a calculated one from the Materials Project"}, "values": {"binding_energy_from_the_fermi_level_eV": 156.81, "binding_energy_shift_eV": -0.19, "initial_state_part_eV": -0.74, "screening_part_eV": 0.55, "counted_from": "the Fermi level", "reference_counted_from": "the Fermi level"}, "ground_state": {"method": "r²SCAN+U", "program": "our DFT code", "energy_above_hull_meV_per_atom": 13, "magnetic_order": "antiferromagnetic"}, "notes_on_the_results": {"notes": ["The spins were started in the crystal's antiferromagnetic order, but without its U. The reference, bismuth, is calculated with no moments allowed, so any shift includes what the moments themselves do.", "A magnetic oxide or halide that has no gap here may be a false metal, whose orbitals can rearrange throughout the supercell once the hole lowers the symmetry, and so make the hole too cheap. A cell of 36 atoms gives the same cost within 0.2 eV, which shows no sign of such a rearrangement. It doesn't tell whether the real crystal has a gap.", "The supercell has few carriers with which to screen the hole, and its Fermi level rises by 0.2 eV, so the energy may be too high by up to that much.", "In the supercell of the reference, bismuth, the hole raises the Fermi level by 0.3 eV, so these energies may all be too low by up to that much.", "Its ground state has a gap, but any that it has in VASP's r²SCAN is too narrow to be told from none on this mesh, so it is treated as a metal.", "The remaining notes are on the crystal's structure and ground state.", "The ground state's band edges weren't searched for again with spin–orbit coupling, so its gap with that may be too wide."]}, "run_times": {"this_property": ["VASP, r²SCAN ground state with its core levels, 2 runs: 60 s (2 atoms, 15×15×15 k-mesh) and 59 min (36 atoms, 192 k-points, spin-polarised) on 16 vCPUs (AMD EPYC).", "VASP, r²SCAN ΔSCF core-level binding energy from a ground state and a core-hole run, 3 runs: from 3.5 min (32 atoms, 3×3×3 k-mesh) to 37 min (72 atoms, 36 k-points, spin-polarised) on 16 vCPUs (AMD EPYC), summing to 64 min.", "Together these used 33 vCPU-hours.", "Its runs, timed or not, include those on its reference."]}}